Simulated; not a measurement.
{"formula": "Na2PbNpS4", "space_group": "P2/m", "property": "altermagnetism and spin splitting", "method": {"name": "r²SCAN", "program": "dft", "known_error": "Its classing of a given order agreed with a second analysis for all 137 antiferromagnets in our tests, so it is as sure as the calculated order and structure."}, "notes": ["These values belong to the calculated collinear order, which may well not be the real one, and another order would have others.", "The values leave out spin–orbit coupling.", "The remaining notes are on the crystal's structure and ground state.", "A partly filled 5f shell has several states in r²SCAN, and a calculation can end in one that is up to 0.1 eV per atom above the lowest, with another gap and another ranking of the magnetic orders.", "The moments on neptunium are the spins alone, without the orbital moment, which opposes the spin and is usually as large or larger. The real moments on neptunium, and their order, may be quite different, or they may vanish.", "r²SCAN puts the filled 5f levels of neptunium too high and the empty ones too low, so the real gap may be much wider than r²SCAN's.", "r²SCAN can choose the wrong magnetic order, or give one to a crystal that really has none."], "caution": "The crystal's structure or ground state is in some doubt; see the notes after the results.", "values": {"is_altermagnet": false, "largest_spin_moment_within_a_sphere_μB": 2.96}, "structure": {"cell": {"a": 6.979, "b": 4.083, "c": 7.219, "beta": 109.43}, "sites": [["Na", "1a", 0, 0, 0], ["Na", "1f", 0, 0.5, 0.5], ["Pb", "1e", 0.5, 0.5, 0], ["Np", "1g", 0.5, 0, 0.5], ["S", "2m", 0.2662, 0, 0.7258], ["S", "2n", 0.2698, 0.5, 0.2739]], "relaxed_in": "r²SCAN", "starting_structure": "a calculated one from the Alexandria database"}, "ground_state": {"method": "r²SCAN", "program": "dft", "energy_above_hull_meV_per_atom": 20, "magnetic_order": "antiferromagnetic", "kind_of_order_is_decided_in_this_method": false}, "notes_on_the_results": {"notes": ["In the calculated order, spins are parallel out to 4.08 Å, and opposed in all of the Np–Np pairs at 6.98 Å and in all at 7.22 Å. The real crystal's pattern can be another.", "It isn't an altermagnet, since a translation takes one spin's atoms to the other's, which makes the two spins' bands the same at every k-point. None of the orders that were searched is one.", "The remaining notes are on the crystal's structure and ground state.", "The magnetic order is undecided, since the lowest states are too close to rank with confidence.", "The gap depends on the order: in r²SCAN and on the same k-points, another state, with a net moment of 3.0 μB per formula unit, has a gap that is 0.13 eV narrower."]}}